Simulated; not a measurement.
{"formula": "AgCu2MnS4", "space_group": "I-42m", "property": "magnetic moments under pressure", "method": {"name": "r²SCAN, from cells of slightly less and more volume with the shape and atoms relaxed, at 0 K", "program": "dft", "known_error": "In our tests of r²SCAN on three strongly magnetic metals, the net moment's fall with pressure was within 12% of the measured one in two of them, but three times too small in YFe₂, and in 29 crystals whose d ln m/d ln V was 1 or more, another meta-GGA found no magnetic order in half, and typically differed by a factor of two in the rest."}, "notes": ["The remaining notes are on the crystal's structure and ground state.", "Without a U, r²SCAN can turn an insulating sulfide or selenide with moments into a metal, as r²SCAN did GaV₄S₈ in our tests, though most such metals had no gap in HSE06 either.", "r²SCAN can give a metal moments that are too large, or that the real one lacks, and can choose the wrong order."], "values": {"log_moment_slope_with_log_volume": 1.93, "hydrostatic_bulk_modulus_GPa": 70.9}, "structure": {"cell": {"a": 5.406, "c": 10.382}, "sites": [["Ag", "2a", 0, 0, 0], ["Cu", "4d", 0, 0.5, 0.25], ["Mn", "2b", 0, 0, 0.5], ["S", "8i", 0.2276, 0.2276, 0.3658]], "relaxed_in": "r²SCAN", "starting_structure": "a calculated one from the Alexandria database"}, "ground_state": {"method": "r²SCAN", "program": "dft", "energy_above_hull_meV_per_atom": 66, "magnetic_order": "ferrimagnetic"}, "notes_on_the_results": {"notes": ["With 2% less and more volume (steps of 0.02 in ln V), and the shape and atoms relaxed, in the same magnetic order, the pressure changes by +1.47 and −1.36 GPa, which is a bulk modulus of 70.9 GPa. Each 1% of volume changes a by 0.23% and c by 0.54%.", "The integral of the spin density's size, which is 0.65 μB per atom, changes by −4.00% when squeezed and by +3.73% when stretched, so d ln m/d ln V is 1.93. The net moment changes by +0.001 and −0.001 μB per formula unit."]}, "run_times": {"this_property": ["r²SCAN relaxation in a fixed cell, 7 runs (8 atoms, 600 k-points, spin-polarised): from 12 s to 23 s (both of those: 2 steps) on 16 vCPUs, summing to 1.9 min."]}}